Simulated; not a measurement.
{"what": "The passage of one Cd atom through monolayer GaSe with one Se vacancy in the upper face.", "series": ["Metals through monolayer GaSe with one Se vacancy in the upper face (the metal changes)", "Cd through openings in monolayer GaSe (the opening changes)", "Cd through sheets with one chalcogen vacancy in the upper face (the sheet changes)"], "method": "Plane-wave PAW DFT in our DFT code, with a smooth cutoff about 450 eV, Gaussian smearing of 0.01 eV, a dipole correction and a search for lower electronic states at each minimum and top. Structures, and every value that names no other method, are from r²SCAN+rVV10 on Γ alone, at its own lattice constant. The values of HSE06+rVV10, rev-vdW-DF2, RPBE are single points at those structures, and not their own minima or saddles. HSE06's rVV10 has our DFT code's own fitted damping. RPBE has no dispersion. Each value under energies includes the change that r²SCAN+rVV10 gave on a Γ-centred 3×3 k-mesh. The periodic cell is neutral, with one guest, and the sheet free-standing, with no substrate, metal film or field. Energies are static, with no zero-point or thermal terms, and with collinear spin and no spin–orbit coupling.", "search": "The learned potential PET-MAD-S 1.6 proposed the structures: it dropped the atom on up to ten spots of each face (or of one, where they're alike) and put it at 16 random places in the sheet, all within 2.8 Å of the defect's middle, and relaxed 10 ways through, of which 2 had their minima relaxed in DFT. The minima and tops given here were then relaxed in r²SCAN+rVV10, with every atom free and the cell fixed, the tops by a climbing elastic band. The atom was also dropped into the widest channel in r²SCAN+rVV10 itself. The path is the lowest over all those hops, which may be joined through copies by symmetry. Hops that looked far lower than the highest weren't climbed. No path was tried on which the atom stays behind in place of one of the sheet's, so a lower route may exist. The landings and the path were chosen on the coarser k-mesh. In choosing the deepest minimum, one more within 0.15 eV of the lowest was also compared on the finer one.", "lab_check": "The barriers are unchecked, as we found no measured one for a metal's passage through a known opening. Against related measurements, mostly on supported sheets or bulk crystals, r²SCAN+rVV10 missed two of our marks. Taking a top under the free atom's energy plus 0.3 eV as passable, it gave 4 of 5 reported outcomes (3 of them inferred with DFT's help), but not the only one that was blocked, Au at bilayer silica. For K on graphene it gave a binding 46% (0.46 eV) stronger, and a height just over 7% lower, than those on graphite, against marks of 25% and 7%. It met our marks on 6 bond lengths in graphene's holes (1.2% off on average; 4 are EXAFS fits of N-doped carbon powders) and on adatoms' sites and magnetism (5 of 6 right, but not Co's site).", "known_errors": "The search can miss a lower path or minimum. A second one, with other random starts and twice the effort, moved 5 of 58 random cases' barriers by over 0.1 eV: one down by 0.4 eV (53%), and four up by 8 to 14%. Another learned potential led DFT to a barrier over 0.1 eV lower in 2 of 27 (by 4 to 5%), and to such a deeper minimum in 1 of 28 (by 7% of its binding). Cells about twice as large moved 10 barriers by 0.05 eV on average (1.5% of their mean, but 45% of the smallest), and their binding energies by up to 7%, though the cases that depend most on the k-mesh weren't among them. In 4 cases VASP, on the same structures, differed by up to 0.02 eV in the barrier (at most 8%) and up to 0.13 eV in the binding energy (29% of that one).", "definitions": "A minimum counts if the guest has pulled none of the sheet's atoms from its place and lies within 3.6 Å of the defect's axis, or else only where no other was found. A landing is the lowest such one that an atom dropped from that side relaxed into, which can lie within the sheet, or at which the proposed paths stopped at over 2.9 Å from the middle on that side, if the way from there has the same top. A barrier is the path's top over that landing, so it leaves out the energy to get away again afterwards. The binding energy is the free atom's and the empty sheet's, less that of the deepest minimum that counts, which needn't lie on the path. A height is over the sheet's middle plane, as that lies about the atom. The solid metal is hcp Cd. An atom is out of its place if it has lost over half of its bonds or, except at a landing, if the guest has taken its site. Such exchanges weren't searched for, and can lie much deeper.", "empty_sheet": {"cell": "Ga32Se31", "unstrained_lattice_constant_A": 3.751, "faces_are_alike": false, "widest_straight_channel_radius_to_the_nuclei_A": 2.03, "cell_moment_muB": {"r²SCAN+rVV10": 0.0, "HSE06+rVV10": 0.0, "rev-vdW-DF2": 0.0, "RPBE": 0.0}, "highest_filled_and_lowest_empty_level_from_the_upper_vacuum_eV": {"r²SCAN+rVV10": [-5.81, -3.96], "HSE06+rVV10": [-6.02, -3.8]}, "about": "This is the lowest form that was found from starts near the plain cut. One whose atoms have hopped to other sites could be lower.", "largest_move_as_the_opening_relaxed_A": 0.32}, "free_atom_moment_muB": {"r²SCAN+rVV10": 0.0, "HSE06+rVV10": 0.0, "rev-vdW-DF2": 0.0, "RPBE": 0.0}, "energies": {"barrier_from_above_eV": {"r²SCAN+rVV10": 1.58, "HSE06+rVV10": 1.64, "rev-vdW-DF2": 1.54, "RPBE": 1.65}, "barrier_from_below_eV": {"r²SCAN+rVV10": 1.42, "HSE06+rVV10": 1.47, "rev-vdW-DF2": 1.42, "RPBE": 1.61}, "binding_energy_eV": {"r²SCAN+rVV10": 0.32, "HSE06+rVV10": 0.35, "rev-vdW-DF2": 0.25, "RPBE": -0.08}, "top_over_the_free_atom_eV": {"r²SCAN+rVV10": 1.26, "HSE06+rVV10": 1.29, "rev-vdW-DF2": 1.3, "RPBE": 1.73}, "deepest_minimum_over_the_solid_metal_eV": {"r²SCAN+rVV10": 1.0}, "top_over_the_solid_metal_eV": {"r²SCAN+rVV10": 2.59}, "deepest_minimum_over_an_adatom_on_the_perfect_sheet_eV": {"r²SCAN+rVV10": -0.16, "HSE06+rVV10": -0.17, "rev-vdW-DF2": -0.13, "RPBE": -0.07}, "top_over_an_adatom_on_the_perfect_sheet_eV": {"r²SCAN+rVV10": 1.43, "HSE06+rVV10": 1.47, "rev-vdW-DF2": 1.42, "RPBE": 1.58}}, "agreement": {"barrier_from_above": "The 4 functionals span 0.11 eV (7% of r²SCAN+rVV10's value), and agree on the sign.", "binding_energy": "The 4 functionals span 0.43 eV (134% of r²SCAN+rVV10's value), and differ in sign.", "top_over_the_free_atom": "The 4 functionals span 0.47 eV (37% of r²SCAN+rVV10's value), and agree on the sign."}, "rates": {"about": "log₁₀ of the passages a second of an atom at the upper landing, by Arrhenius's law with an assumed, and not calculated, attempt frequency of 10¹³ per second. It leaves out getting away on the far side, and the atom's leaving by easier ways.", "at_100_C": {"r²SCAN+rVV10": -8.3, "HSE06+rVV10": -9.1, "rev-vdW-DF2": -7.8, "RPBE": -9.3, "spread_in_decades": 1.5}, "at_400_C": {"r²SCAN+rVV10": 1.2, "HSE06+rVV10": 0.7, "rev-vdW-DF2": 1.5, "RPBE": 0.6, "spread_in_decades": 0.8}}, "landing_from_above": {"height_A": 4.61, "nearest_neighbours_A": {"Ga": [3.79, 3.8, 3.82]}, "guest_hirshfeld_moment_muB": 0.0, "guest_bader_charge_e": 0.03, "largest_move_of_a_sheet_atom_A": 0.02, "cell_moment_muB": {"r²SCAN+rVV10": 0.0, "HSE06+rVV10": 0.0, "rev-vdW-DF2": 0.0, "RPBE": 0.0}, "highest_filled_and_lowest_empty_level_from_the_upper_vacuum_eV": {"r²SCAN+rVV10": [-5.52, -4.01], "HSE06+rVV10": [-5.63, -3.83]}}, "landing_from_below": {"height_A": -5.45, "nearest_neighbours_A": {"Se": [3.74, 3.74, 3.84]}, "guest_hirshfeld_moment_muB": 0.0, "guest_bader_charge_e": 0.04, "largest_move_of_a_sheet_atom_A": 0.01, "cell_moment_muB": {"r²SCAN+rVV10": 0.0, "HSE06+rVV10": 0.0, "rev-vdW-DF2": 0.0, "RPBE": 0.0}, "highest_filled_and_lowest_empty_level_from_the_upper_vacuum_eV": {"r²SCAN+rVV10": [-5.44, -3.97], "HSE06+rVV10": [-5.61, -3.81]}}, "top_of_the_path": {"height_A": -5.27, "nearest_neighbours_A": {"Se": [3.59, 3.73, 3.73]}, "guest_hirshfeld_moment_muB": 0.0, "guest_bader_charge_e": 0.04, "sheet_bonds_opened": ["Ga–Se from 2.50 to 3.63 Å", "Ga–Se from 2.50 to 3.64 Å", "Ga–Se from 2.46 to 3.12 Å"], "sheet_bonds_made": ["Ga–Ga from 3.21 to 2.62 Å", "Ga–Ga from 3.21 to 2.62 Å"], "largest_move_of_a_sheet_atom_A": 1.57, "cell_moment_muB": {"r²SCAN+rVV10": 0.0, "HSE06+rVV10": 0.0, "rev-vdW-DF2": 0.0, "RPBE": 0.0}, "highest_filled_and_lowest_empty_level_from_the_upper_vacuum_eV": {"r²SCAN+rVV10": [-5.36, -4.89], "HSE06+rVV10": [-5.54, -4.81]}, "energy_of_bending_the_sheet_alone_eV": 1.54}, "lower_minimum_with_an_atom_of_the_sheet_out_of_its_place": {"under_the_deepest_that_counts_eV": 0.2, "height_A": 1.35, "from_the_axis_A": 2.58, "nearest_neighbours_A": {"Se": [2.57, 2.57], "Ga": [2.63, 2.64]}, "sheet_bonds_opened": ["Ga–Se from 2.50 to 4.42 Å", "Ga–Se from 2.50 to 4.41 Å"], "sheet_bonds_made": ["Ga–Ga from 3.21 to 2.42 Å", "Ga–Ga from 3.21 to 2.42 Å"]}, "path": {"about": "From above to below, in r²SCAN+rVV10, without the finer mesh. Energies count from the landing from above, and the images' include the smearing's entropy.", "steps": [{"minimum_eV": 0.0, "height_A": 4.61, "nearest_neighbours_A": {"Ga": [3.79, 3.8, 3.82]}}, {"hop": "not climbed, as it looked far lower than the highest"}, {"minimum_eV": 0.16, "height_A": 1.91, "nearest_neighbours_A": {"Ga": [2.56, 2.56, 2.56]}}, {"hop": "climbed", "top_eV": 1.2, "images_height_A": [1.91, 0.7, 0.13, -0.9, -1.52, -1.45, -1.54, -1.27, -1.28], "images_eV": [0.16, 0.57, 0.79, 1.2, 1.0, 0.84, 0.64, 0.19, -0.04], "images_cell_moment_muB": [2.0, 0.0, 0.0, 0.0, 0.0, 0.0, 0.0, 0.0, 0.0]}, {"minimum_eV": -0.04, "height_A": -1.28, "nearest_neighbours_A": {"Se": [2.58, 2.58, 2.6], "Ga": [2.68]}}, {"hop": "climbed", "top_eV": 1.67, "images_height_A": [-1.28, -1.99, -2.72, -3.83, -4.7, -5.45, -5.27, -5.24, -5.45], "images_eV": [-0.04, 0.47, 0.57, 1.28, 1.39, 1.46, 1.67, 0.63, 0.15], "images_cell_moment_muB": [0, 0, 0, 0, 0, 0, 0, 0, 0]}, {"minimum_eV": 0.15, "height_A": -5.45, "nearest_neighbours_A": {"Se": [3.74, 3.74, 3.84]}}], "crosses_this_far_from_the_axis_A": 0.6, "higher_paths_tops_eV": [1.9]}, "structures": {"about": "Cartesian positions in Å, from r²SCAN+rVV10, of the guest and of 24 of the sheet's atoms about its way.", "cell": [[15.003, 0.0, 0.0], [-7.501, 12.993, 0.0], [0.0, 0.0, 19.0]], "empty": ["Ga -1.61 0.93 1.16", "Ga -1.81 1.04 -1.29", "Se 0.00 0.00 -2.59", "Ga -3.73 4.29 1.24", "Se -1.82 3.13 2.33", "Se -1.87 3.25 -2.37", "Ga 0.00 -1.85 1.16", "Ga 0.00 -2.09 -1.29", "Se 1.80 -3.14 2.33", "Se 1.88 -3.25 -2.37", "Ga 1.61 0.93 1.16", "Ga 1.81 1.04 -1.29", "Se 3.62 0.01 2.33", "Ga 0.00 4.33 1.22", "Ga 0.00 4.34 -1.21", "Se 1.82 3.13 2.33", "Se 1.87 3.25 -2.37", "Ga -5.58 1.08 1.24", "Se -3.62 0.01 2.33", "Se -3.75 -0.01 -2.37", "Ga -3.75 -2.16 1.22", "Ga -3.76 -2.17 -1.21", "Se -1.80 -3.14 2.33", "Se -1.88 -3.25 -2.37"], "landing_from_above": ["Cd -0.04 0.00 4.47", "Ga -1.61 0.93 1.14", "Ga -1.81 1.05 -1.30", "Se 0.00 0.00 -2.59", "Ga -3.73 4.29 1.24", "Se -1.81 3.12 2.33", "Se -1.87 3.26 -2.38", "Ga 0.00 -1.84 1.15", "Ga 0.00 -2.10 -1.30", "Se 1.79 -3.13 2.33", "Se 1.89 -3.25 -2.38", "Ga 1.60 0.92 1.14", "Ga 1.81 1.05 -1.30", "Se 3.61 0.01 2.34", "Ga 0.00 4.32 1.22", "Ga 0.00 4.34 -1.21", "Se 1.81 3.11 2.33", "Se 1.87 3.26 -2.37", "Ga -5.58 1.09 1.24", "Se -3.61 0.01 2.33", "Se -3.76 -0.01 -2.37", "Ga -3.74 -2.16 1.22", "Ga -3.76 -2.17 -1.21", "Se -1.79 -3.13 2.33", "Se -1.89 -3.25 -2.38"], "landing_from_below": ["Cd -2.16 1.25 -5.51", "Ga -1.60 0.92 1.16", "Ga -1.81 1.04 -1.30", "Se 0.00 0.00 -2.59", "Ga -3.73 4.29 1.24", "Se -1.82 3.13 2.33", "Se -1.87 3.26 -2.37", "Ga 0.00 -1.86 1.16", "Ga 0.00 -2.09 -1.29", "Se 1.80 -3.14 2.33", "Se 1.88 -3.25 -2.37", "Ga 1.61 0.93 1.16", "Ga 1.81 1.05 -1.29", "Se 3.62 0.01 2.33", "Ga 0.00 4.33 1.22", "Ga 0.00 4.35 -1.21", "Se 1.82 3.13 2.33", "Se 1.87 3.26 -2.37", "Ga -5.58 1.09 1.24", "Se -3.61 0.01 2.33", "Se -3.76 -0.01 -2.37", "Ga -3.75 -2.17 1.22", "Ga -3.76 -2.18 -1.21", "Se -1.80 -3.14 2.33", "Se -1.88 -3.25 -2.37"], "top_of_the_path": ["Cd -1.84 1.05 -5.16", "Ga -0.36 0.20 0.55", "Ga -2.18 1.27 -0.52", "Se 0.03 -0.02 -2.29", "Ga -3.78 4.35 1.28", "Se -1.90 3.10 2.10", "Se -1.95 3.18 -2.10", "Ga -0.04 -2.34 1.09", "Ga 0.01 -2.24 -1.39", "Se 1.83 -3.19 2.34", "Se 1.92 -3.30 -2.43", "Ga 2.01 1.20 1.09", "Ga 1.95 1.11 -1.39", "Se 3.68 0.01 2.34", "Ga -0.07 4.35 1.24", "Ga -0.01 4.37 -1.17", "Se 1.82 3.22 2.39", "Se 1.83 3.30 -2.44", "Ga -5.65 1.10 1.29", "Se -3.64 0.09 2.13", "Se -3.73 0.10 -2.09", "Ga -3.81 -2.11 1.25", "Ga -3.79 -2.17 -1.16", "Se -1.88 -3.19 2.40", "Se -1.94 -3.23 -2.43"]}, "run_times": ["relaxation with r²SCAN+rVV10 in our DFT code (4 atoms): 10 s on 8 vCPUs (AMD EPYC).", "starting structures, relaxed by the learned potential PET-MAD-S 1.6 (63 atoms): 33 s on 4 vCPUs (AMD EPYC).", "r²SCAN+rVV10 relaxations in our DFT code, with searches for lower electronic states, 30 runs (63 to 64 atoms): 45 to 637 s each on 16 vCPUs (AMD EPYC, AMD EPYC 9755, Intel Xeon).", "a search for resting places and paths, by the learned potential PET-MAD-S 1.6 (64 atoms): 1,000 s on 8 vCPUs (Intel Xeon).", "r²SCAN+rVV10 climbing elastic band in our DFT code, with a search for lower electronic states at its top, 5 runs (64 atoms): 439 to 1,654 s each on 16 vCPUs (AMD EPYC).", "single points in our DFT code, with searches for lower electronic states, by r²SCAN+rVV10, rev-vdW-DF2, RPBE, 6 runs (1 to 64 atoms): 18 to 447 s each on 16 vCPUs (AMD EPYC).", "HSE06+rVV10 single point in our DFT code, started from r²SCAN+rVV10's, with searches for lower electronic states, 3 runs (64 atoms): 25 to 27 s each on one H100.", "single points in our DFT code, with searches for lower electronic states, by r²SCAN+rVV10 (63 atoms): 104 s on 16 vCPUs (AMD EPYC 9755).", "HSE06+rVV10 single point in our DFT code, started from r²SCAN+rVV10's, with searches for lower electronic states, 2 runs (1 to 63 atoms): 13 to 31 s each on one H200.", "r²SCAN+rVV10 relaxation of the solid metal in our DFT code (2 atoms): 8 s on 8 vCPUs (AMD EPYC)."]}